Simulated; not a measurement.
{"formula": "Ag2ZnAl", "space_group": "Cm", "property": "orbital make-up of the electronic states", "method": {"name": "r²SCAN, with Löwdin's projections of the states", "program": "our DFT code", "known_error": "In our tests on 61 crystals, our DFT code and VASP agreed within 0.05 eV on a centre and 1 point on a share nine times in ten, but another choice of orbitals often changes a share by 10 to 60% of itself, and typically moves a centre by 0.1 eV, or by 0.3 for an early metal's d and 0.7 for a metal's p."}, "notes": ["Our DFT code projects the states on free atoms' orbitals, made orthogonal by Löwdin's method, and our own script averages over energy, so counts and shares are approximate.", "A shell's centre is the mean energy of the middle 80% of its filled states, over all its element's atoms, and its marks are the means around their 10% and 90% points. Its count includes its share of the bonds, so a formally empty shell has one too.", "In our tests against measurement (in arXiv:1505.05245 and arXiv:2007.11150), r²SCAN put the d states of Zn and Cd 1.6 to 3.2 eV too high.", "Energies are from the Fermi level, and states are counted down to −12 eV, or −17 for Zn 3d and Al 3p. A shell may have gaps between its marks, so its centre is a mean and needn't be a level. Weight in a distant band can pull a mark far out, and the centre too.", "Densities of states are of both spins, and are converged to about 5%, except beside narrow peaks and in dips. Those at the Fermi level are averaged over about 0.1 eV, so beside a steep edge they take in its tail."], "caution": "Some of these results are doubtful; see the notes after them.", "values": {"filled_shells": {"Ag 4d": {"electrons_per_atom": 9.8, "centre_eV": -5.59, "lower_mark_eV": -6.9, "upper_mark_eV": -4.3}, "Zn 3d": {"electrons_per_atom": 10.0, "centre_eV": -7.9, "lower_mark_eV": -8.2, "upper_mark_eV": -7.1}, "Al 3p": {"electrons_per_atom": 2.8, "centre_eV": -3.88, "lower_mark_eV": -7.8, "upper_mark_eV": -0.8}}, "states_at_the_fermi_level_per_eV_per_atom": 0.22, "mean_states_per_eV_per_atom_in_ranges_from_the_fermi_level": {"−1.5 to 0 eV": 0.28, "−0.3 to 0 eV": 0.24, "0 to 0.3 eV": 0.22, "0 to 1.5 eV": 0.22}, "shares_at_the_fermi_level_percent": {"Al 3p": 35, "Ag 4d": 9, "Zn 3d": 1, "the rest": 56}, "states_at_the_fermi_level_per_eV_per_atom_of_its_element": {"Ag 4d": 0.038, "Zn 3d": 0.006, "Al 3p": 0.31}}, "structure": {"cell": {"a": 10.135, "b": 2.916, "c": 4.801, "beta": 116.23}, "sites": [["Ag", "2a", 0, 0, 0], ["Ag", "2a", 0.2438, 0, 0.5916], ["Zn", "2a", 0.4941, 0, 0.4958], ["Al", "2a", 0.7487, 0, 0.0953]], "relaxed_in": "r²SCAN", "starting_structure": "a calculated one from the Alexandria database"}, "ground_state": {"method": "r²SCAN", "program": "our DFT code", "energy_above_hull_meV_per_atom": 11, "magnetic_order": "none"}, "notes_on_the_results": {"notes": ["Within 1.5 eV of the Fermi level the density of states, per eV and atom and averaged over about 0.1 eV, is highest (0.30) at the lower end of that range. Within 1.5 eV of the Fermi level it is lowest (0.20) at +0.65 eV.", "The rest of the states lies in shells that aren't named, such as most elements' outer s, or in no orbital, as between the atoms. At the Fermi level it is so large that the named shells are a poor description. Most metals' empty p shells aren't projected on, so their neighbours' counts and shares take in part of that weight.", "The remaining notes are on the crystal's structure and ground state.", "The crystal's relaxation moved far from the starting structure."]}, "run_times": {"this_property": ["Our DFT code, r²SCAN single point with density of states (4 atoms, 1,352 k-points, 8,640-point k-mesh for the density of states): 2.0 min on 16 vCPUs (Intel Xeon)."]}}